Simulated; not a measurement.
{"formula": "CaAlSiN3", "space_group": "Cc", "property": "relaxed structure and ground state", "method": {"name": "LDA", "program": "dft", "in_general": "The crystal is relaxed with density functional theory in a plane-wave PAW code, using LDA, the local density approximation, with spin. DFT starts from a learned potential's guess (PET-MAD or PET-OMat) where that lies near the starting structure, and from the starting structure too where the guess goes far. A few collinear magnetic orders are tried wherever a moment survives, and the relaxation keeps the starting symmetry unless such an order lowers it. All this is at 0 K, for perfectly ordered crystals, without zero-point energy, spin–orbit coupling, a Hubbard U or long-range dispersion forces.", "caveats": ["Its PAW files were made for PBE, and in tests two programs' LDA formation energies typically differed by 0.01 eV per atom, and by 0.02 in oxides.", "Al and Si are usually mixed on one site. Here they are ordered, in Cc."]}, "structure": {"cell": {"a": 9.784, "b": 5.601, "c": 4.988, "beta": 90.16}, "sites": [["Ca", "4a", 0, 0.1866, 0], ["Al", "4a", 0.1758, 0.3397, 0.467], ["Si", "4a", 0.3282, 0.158, 0.9711], ["N", "4a", -0.0051, 0.2483, 0.5084], ["N", "4a", 0.2141, 0.3593, 0.1018], ["N", "4a", 0.2941, 0.1169, 0.6273]], "relaxed_in": "LDA", "starting_structure": "a guess, made by putting its elements into the structure of NaSi2N3 from the Materials Project", "before_relaxation": {"space_group": "Cc", "cell": {"a": 9.791, "b": 5.683, "c": 5.047, "beta": 90}, "sites": [["Ca", "4a", 0, 0.1641, 0], ["Al", "4a", 0.1707, 0.3461, 0.4715], ["Si", "4a", 0.3293, 0.1539, 0.9715], ["N", "4a", 0, 0.2733, 0.5141], ["N", "4a", 0.2191, 0.3747, 0.124], ["N", "4a", 0.2809, 0.1253, 0.624]]}}, "values": {"volume_Å3_per_atom": 11.39, "density_g_per_cm3": 3.33, "formation_energy_eV_per_atom": -1.644, "band_gap_eV": 3.26, "least_direct_gap_eV": 3.29, "magnetic_order": "none"}, "notes_on_the_results": {"notes": ["Relaxed CaAlSiN₃: space group Cc, 12 atoms in the primitive cell, 11.39 Å³ per atom, 3.33 g/cm³", "Neighbours: Ca has 5 N at 2.36 to 2.56 Å [1 more N at 3.17 Å]. Al has 4 N (1 at 1.85, 2 at 1.86 and 1 at 1.88 Å) [AlN₄ tetrahedron, angles 105 to 114°]. Si has 4 N (2 at 1.72 and 2 at 1.76 Å) [SiN₄ tetrahedron, angles 106 to 114°]. N1 has 1 Si at 1.72 Å, 1 Al at 1.86 Å (Si–N–Al 144°) and 3 Ca (1 at 2.44, 1 at 2.48 and 1 at 2.56 Å). N2 has 1 Si at 1.72 Å, 2 Al at 1.85 and 1.86 Å and 1 Ca at 2.36 Å. N3 has 2 Si at 1.76 Å, 1 Al at 1.88 Å and 1 Ca at 2.38 Å. The shortest Ca–Al distance is 3.02 Å, Ca–Si 3.02 Å, Si–Si 3.06 Å, Al–Si 3.07 Å, Al–Al 3.07 Å and Ca–Ca 3.25 Å.", "Formation energy: −1.644 eV per atom, from fcc Ca (space group Fm-3m), fcc Al (space group Fm-3m), Si (space group Fd-3m) and N₂ molecules.", "Magnetism: no moments survive from a start with parallel spins.", "Band gap (LDA): 3.26 eV, indirect, from a point near k = (0, 0, 0.17) to Γ. At their nearest, the two edges' k-points lie 0.21 Å⁻¹ apart. The least direct gap is 3.29 eV, at Γ. Here k is in the reciprocal axes of the conventional cell."]}, "run_times": {"this_calculation": ["The learned potential PET-MAD, first guess at the structure, which DFT may not use (12 atoms): 11 s on 4 vCPUs (AMD EPYC).", "LDA single point, 2 runs (12 atoms): 7 s (72 k-points, spin-polarised) and 17 s (300 k-points) on 4 vCPUs (AMD EPYC).", "LDA relaxation (12 atoms, 72 k-points, 6 steps): 11 s on 4 vCPUs (AMD EPYC).", "LDA single point with band energies, 2 runs (12 atoms, 72 k-points): 5 s (bands at 15 k-points) and 16 s (bands at 122 k-points) on 4 vCPUs (AMD EPYC).", "Together these used 4.5 vCPU-minutes."]}}